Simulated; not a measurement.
{"formula": "Co3MnS4", "space_group": "P-43m", "property": "effective masses", "method": {"name": "r²SCAN without spin–orbit coupling or phonons, as the bare bands' conductivity masses, averaged over each edge's carriers at 300 K", "program": "The DFT code and BoltzTraP2 26.3.1", "known_error": "We have no test on magnets or on bands as narrow as its holes', whose masses depend strongly on the functional, and whose real carriers often hop as small polarons."}, "notes": ["The distance to the next band is the least at one k-point, among the states within 0.1 eV of the edge.", "A density-of-states mass is that of one band with both spins which would hold as many carriers.", "The moments are held in their order, which a real crystal may have lost at 300 K. Another order, even of nearly the same energy, can halve or double a heavy mass.", "The remaining notes are on the crystal's structure and ground state.", "r²SCAN's large moments can open a gap in a chalcogenide or pnictide of Fe, Co or Ni that is really a metal, as FeSe is, though a real gap may also be over twice as wide.", "r²SCAN can choose the wrong magnetic order, or give one to a crystal that really has none."], "caution": "Some of these results are doubtful; see the notes after them.", "values": {"electron_mass_mₑ": 0.91, "electron_density_of_states_mass_mₑ": 1.2, "effective_density_of_conduction_states_at_300_K_per_cm3": 3.2e+19, "conduction_bottom_at": "Γ", "distance_to_the_next_conduction_band_of_its_spin_eV": 0.0, "distance_to_the_conduction_bottom_of_the_other_spin_eV": 1.78, "hole_mass_mₑ": 6.9, "hole_density_of_states_mass_mₑ": 8.5, "effective_density_of_valence_states_at_300_K_per_cm3": 6.2e+20, "valence_top_at": "X", "distance_to_the_next_valence_band_of_its_spin_eV": 0.0, "distance_to_the_valence_top_of_the_other_spin_eV": 0.25}, "structure": {"cell": {"a": 5.367}, "sites": [["Co", "3c", 0, 0.5, 0.5], ["Mn", "1b", 0.5, 0.5, 0.5], ["S", "4e", 0.2562, 0.2562, 0.2562]], "relaxed_in": "r²SCAN", "starting_structure": "a calculated one from the Alexandria database"}, "ground_state": {"method": "r²SCAN", "program": "dft", "energy_above_hull_meV_per_atom": 132, "magnetic_order": "ferrimagnetic"}, "notes_on_the_results": {"notes": ["Three bands of one spin meet at the conduction bottom.", "HSE06 puts the valence top at M, so the holes' masses may differ from these.", "The gap of these bands, 0.27 eV, is well under HSE06's, 1.73, but HSE06 can overstate the gaps of such compounds, so either may be the nearer.", "The real crystal may be a metal, without these band edges."]}, "run_times": {"this_property": ["r²SCAN single point with band energies (8 atoms, 864 k-points, bands at 28 k-points, spin-polarised): 35 s on 4 vCPUs (AMD EPYC).", "r²SCAN single point with band energies, 5 runs (8 atoms, 864 k-points, spin-polarised): from 14 s (bands at 40 k-points) to 29 s (bands at 320 k-points) on 16 vCPUs (AMD EPYC), summing to 1.8 min.", "BoltzTraP2, band interpolation and Boltzmann transport (8 atoms, 9 bands, 266 irreducible k-points): 14 s on 4 vCPUs (Intel Xeon).", "Together these used 32 vCPU-minutes."]}}